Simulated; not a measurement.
{"formula": "MnSi", "space_group": "P2_13", "property": "relaxed structure and ground state", "method": {"name": "BEEF-vdW", "program": "VASP 6.6.1", "in_general": "The crystal is relaxed with density functional theory in VASP, a plane-wave PAW code, using BEEF-vdW, a nonlocal van der Waals functional that was trained on molecules, solids and surfaces, with spin. DFT starts from a learned potential's guess (PET-MAD or PET-OMat) where that lies near the starting structure, and from the starting structure too where the guess goes far. A few collinear magnetic orders are tried wherever a moment survives, and the relaxation keeps the starting symmetry unless such an order lowers it. All this is at 0 K, for perfectly ordered crystals, without zero-point energy, spin–orbit coupling or a Hubbard U. VASP gives the energies, forces and stresses, and our own optimiser moves the atoms and the cell, with the stress corrected for the finite cutoff."}, "structure": {"cell": {"a": 4.519}, "sites": [["Mn", "4a", 0.1132, 0.1132, 0.1132], ["Si", "4a", 0.4046, 0.4046, 0.4046]], "relaxed_in": "BEEF-vdW", "starting_structure": "a measured one from the Crystallography Open Database", "before_relaxation": {"space_group": "P2_13", "cell": {"a": 4.556}, "sites": [["Mn", "4a", 0.1119, 0.1119, 0.1119], ["Si", "4a", 0.4038, 0.4038, 0.4038]]}}, "values": {"volume_Å3_per_atom": 11.54, "density_g_per_cm3": 5.98, "formation_energy_eV_per_atom": -0.446, "band_gap_eV": 0.0, "magnetic_order": "ferromagnetic", "net_spin_moment_μB_per_formula_unit": 1.0, "largest_atomic_spin_moment_μB": 1.03}, "measured": ["Measured at an unlisted temperature: a = 4.556 Å (Jørgensen and Rasmussen, Powder Diffraction, 1991; COD 9013972). The relaxed volume is 2.4% smaller. In the measured cell, the relaxed fractional coordinates put every atom within 0.01 Å of its measured place."], "notes_on_the_results": {"notes": ["Relaxed MnSi: space group P2_13, 8 atoms in the primitive cell, 11.54 Å³ per atom, 5.98 g/cm³", "Neighbours: Mn has 7 Si (1 at 2.28, 3 at 2.38 and 3 at 2.52 Å) and 6 Mn at 2.77 Å. Si has 7 Mn (1 at 2.28, 3 at 2.38 and 3 at 2.52 Å). The shortest Si–Si distance is 2.79 Å.", "Formation energy: −0.446 eV per atom, from α-Mn (space group I-43m, taken as ferrimagnetic, unlike the real metal) and Si (space group Fd-3m).", "Magnetism: ferromagnetic, with a net moment of 1.00 μB per formula unit (μ₀M = 0.504 T). The moments within atomic spheres, whose radii are about 0.4 of each atom's shortest bond and so grow with it, are Mn 1.03, Si −0.05 μB.", "This is the lowest state found from 14 collinear starts. On the structure relaxed from parallel spins, rougher runs with fewer k-points give the states these energies in meV per Mn, by the share of Mn–Mn pairs that are opposed: parallel, 0; 1/3 at 2.77 Å, 2/3 at 4.11 Å and 2/3 at 4.34 Å, +34; 1/3 at 2.77 Å, 1/3 at 4.11 Å and 2/3 at 4.34 Å, +37; 1/3 at 2.77 Å, 2/3 at 4.11 Å and 1/3 at 4.34 Å, +39. With each relaxed and with the full k-points, the best other state lies 30 meV per Mn higher. The list leaves out further states, from +44 up.", "Band gap (BEEF-vdW): none, so it is a metal. The density of states at the Fermi level, averaged over about 0.1 eV, is 0.48 per eV per atom. Its spin polarisation is 89%, in favour of the minority spin. It is a half-metal: the majority spin has a gap of 0.28 eV, with the Fermi level 0.08 eV above the gap's lower edge. But the average reaches an edge of that gap, so the polarisation isn't a half-metal's 100% in the other spin, and the crystal may only be near one."]}, "run_times": {"this_calculation": ["VASP, BEEF-vdW single point, 10 runs (8 atoms): from 20 s (250 k-points, light settings) to 2.4 min (250 k-points, spin-polarised, light settings) on 16 vCPUs, summing to 12 min.", "VASP, BEEF-vdW single point, 12 runs (16 atoms, spin-polarised): from 90 s (128 k-points, light settings) to 7.9 min (240 k-points) on 32 vCPUs, summing to 48 min.", "The learned potential PET-OMat, finite-difference Hessian to precondition DFT's relaxation, 5 runs: from 10 s to 14 s (both of those: 16 atoms) on 4 vCPUs (Intel Xeon), summing to 62 s.", "VASP, BEEF-vdW relaxation, 2 runs (8 atoms, 250 k-points, spin-polarised): 2.0 min (4 steps) and 3.1 min (6 steps) on 16 vCPUs (Intel Xeon).", "VASP, BEEF-vdW relaxation, 3 runs (16 atoms, spin-polarised, 4 steps): from 11 min (100 k-points) to 15 min (120 k-points) on 32 vCPUs (AMD EPYC), summing to 37 min.", "VASP, BEEF-vdW single point with band energies (8 atoms, 500 k-points, bands at 151 k-points, spin-polarised): 4.0 min on 16 vCPUs (AMD EPYC).", "Together these used 51 vCPU-hours."]}}